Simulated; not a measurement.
{"title": "Selective deposition: H₂ [hydrogen] on what CoCp₂ [bis(cyclopentadienyl)cobalt] leaves on a disordered RuO₂ layer on Ru(0001), with 3.8 OH per nm² (a model of ruthenium's native oxide)", "notation": "A star marks what is bound to the surface. Cp is cyclopentadienyl. Where an atom is called the face's, it may be the fragment's.", "series": [{"series": "Selective deposition: H₂ [hydrogen] on what CoCp₂ [bis(cyclopentadienyl)cobalt] leaves on each surface", "what_changes": "the surface"}, {"series": "Selective deposition: H₂ [hydrogen] on what each precursor leaves on a disordered RuO₂ layer on Ru(0001), with 3.8 OH per nm² (a model of ruthenium's native oxide)", "what_changes": "the precursor"}, {"series": "Selective deposition: each co-reactant on what CoCp₂ [bis(cyclopentadienyl)cobalt] leaves on a disordered RuO₂ layer on Ru(0001), with 3.8 OH per nm² (a model of ruthenium's native oxide)", "what_changes": "the co-reactant"}], "method": {"slab": "The slab has 3 atomic layers of the metal, of which the lowest is held at the bulk's places, under 16 formula units of RuO₂ that a learned potential cooled from 1400 K. r²SCAN+rVV10 chose the places of three split water molecules, and then relaxed shaken forms and the potential's annealed ones, until 60 further shakes gained under 0.02 eV. It carries the product of the fastest first reaction that was found, CoCp₂ → C₁₀H₉Co* + H*, by C–H scission, and then H₂O leaves to the gas, taking the face's OH with it. For this record DFT relaxed all but the 25 held atoms of the slab's 150 (CoRu₉₁C₁₀H₁₄O₃₄), in a periodic cell of 13.49 by 13.49 Å at 120° (1.57 nm²) that is 27.5 Å high.", "dft": "Plane-wave PAW DFT in our DFT code, with a cutoff of 540 eV (around which the plane waves fade out), the single k-point (0.25, 0.25), Gaussian smearing of 0.2 eV and a dipole correction. Each gas is one molecule in a box, at the same cutoff. Structures were converged on r²SCAN+rVV10's own forces, to 0.03 eV/Å unless a doubt says otherwise, by our optimiser, in which a learned potential only chooses the next point. Each energy is then a single point with a search for lower electronic states, magnetic ones included. The values in optB88-vdW, rev-vdW-DF2 and RPBE are such single points on r²SCAN+rVV10's structures, and not those methods' own minima or saddles. RPBE has no dispersion term, so can put a state that dispersion binds, as it does a large adsorbed molecule, far too high.", "search_for_poses": "The bound state is the lowest unreacted one that the searches for reactions met, so only places near the reacting sites were tried.", "search_for_reactions": "The sorts of reaction were chosen by rule, from the molecule's groups and the face's sites. Each was searched with the potential PET-MAD (PET-MAD-S 1.6, learned from r²SCAN without spin), with D3(BJ) added, from many docked starts at a few sites of each kind, by climbing from half-made bonds and by driving them. DFT followed the likeliest paths of the likeliest sorts, going by their tops and by how firmly their products are held. A product is its own path's, and a lower one may lie at another site. A saddle has a negative curvature in DFT, and was followed down on both sides. No barrier was searched for between the gas, the bound state and a path's own start. A lower path, or another reaction altogether, may exist.", "warnings": "The optimiser's points go through the program's interface for dynamics, which can warn of a trajectory's energy whenever the search jumps to an unrelated structure. A real change of electronic state at a given structure shows against its single point, and is then listed as a doubt.", "states": "All of these are r²SCAN+rVV10's, unless a key names another method. An atom's number is its place in the cell, and a bonded neighbour is any atom within about 1.3 times the sum of the covalent radii, which at a saddle can be a mere contact. Energies count from the surface before the step, with any arriving gas far away. An imaginary wavenumber is from DFT's curvature along a direction that the optimiser's model gave, so its size is a lower limit. Atoms' moments are Hirshfeld's. Where a molecule has no bound empty level, its LUMO is a state of its box. A d band's centre is taken from 10 eV below the Fermi level to 5 eV above. The dipole is the whole cell's, and is positive where its positive end is on top. Lists of vibrations hold the other atoms still, and so can give a smaller imaginary one. Positions are those of the molecule and the atoms that hold it, with the vacuum along +z."}, "known_errors": ["This method's transition states missed our check against measurements: r²SCAN+rVV10 put 18 of 19, mostly of small molecules on silicon and metals, lower against the gas than experiments do, and was off by 0.38 eV on average (76% of their mean size, or 3.7 decades in a rate at 250 °C), and rev-vdW-DF2 by 0.30 eV (59%). A second check judged r²SCAN+rVV10's mean errors by pass marks that we fixed beforehand. Its measurements are mostly of small molecules, and its desorptions mostly of weakly bound ones, near 200 K. The 55 free-energy barriers to desorption from metals were 22% off, mostly too high, which passes, but is no better than guessing one value for all (rev-vdW-DF2 was 30% off, mostly too low, and misses). Without Au and Ag r²SCAN+rVV10's error is 32%, which would miss. The 31 on bare oxides and graphite were 18% off, which passes (rev-vdW-DF2 was 29% off, and misses). The 20 prefactors of desorption were 1.5 decades off, mostly too high, which only just passes, but is no better than guessing one value for all. The 16 free-energy barriers to a first reaction on metals were 26% off, mostly too low, which misses (rev-vdW-DF2 was 26% off, mostly too low, and misses). The 14 free-energy barriers to a layer's decomposition on metals were 51% off, mostly too high, which misses, and is no better than guessing one value for all (rev-vdW-DF2 was 50% off, and misses). The worst was four times too high, in a perfect layer that left its fragments no free site, and 3 more layers gave no value. The 10 chances that a precursor reacts at a collision were 4.2 decades off, too high in 8, which misses, and is no better than guessing one value for all (rev-vdW-DF2 was 4.0 decades off, too high in 8, and misses). About half of those references are our estimates from the dose that saturates a face, whereas the calculation is for its best site. The 12 chances that H₂ or CH₄ reacts at a collision with a metal were 1.6 decades off, too high in 12, which passes (rev-vdW-DF2 was 1.0 decades off, too high in 10, and passes). The 43 full layers' densities were 27% off, which misses. On metals the outcome was right for 42 of 43 molecules that react on heating, and 18 of 27 that leave whole, which misses. Another 5 of its slowest cases hadn't ended. No rate was checked for a precursor of Mo, Ru or Hf, on a native oxide, or for any precursor on a layer.", "In r²SCAN+rVV10, 39 bound states moved by 0.02 eV on average (1% of the binding), and by 0.2 eV at most. The tops of 34 fastest reactions moved by 0.11 eV (11% of the barrier): four were lower by 0.1 to 0.5 eV, and three were higher, the worst by 0.8 and 1.2 eV. Once a slower reaction's top fell by 0.5 eV, which made it the fastest. Both searches share their potentials and their rules for sites, so they can miss the same path.", "Four cases with cobalt's spin, three of them on its oxide, were repeated in VASP as r²SCAN+rVV10 single points. Of their 14 energies, 12 agree within 0.03 eV (by 1% of their mean size, on average). The other two are 0.4 and 1.1 eV higher in VASP (32% and 24%), which kept another spin in the first, and probably another electronic state in the second. Two repeats on the metal didn't finish.", "Outside the rates, energies are electronic ones, extrapolated to no smearing, with no zero-point, thermal or entropy terms and no spin–orbit coupling. They hold for this slab and coverage, and the slab's size wasn't varied for this case.", "The face is one ideal slab, without steps, defects or impurities other than any that its description names, and it carries one such molecule in each cell.", "These are calculated steps on ideal slabs, and no forecast of whether or where a film grows, even where the methods agree. A rule that we built on such steps called 22 of 50 published cases of selective deposition rightly (44%), where always saying “no selectivity” gets 25."], "doubts": ["The fragment is taken as given. By r²SCAN+rVV10 at 250 °C and 10 Pa it forms at 10^0.4 s⁻¹ for each site. That first reaction has doubts of its own."], "binding": {"value": {"quantity": "adsorption energy, which is negative where it binds. With its sign turned it's the barrier to desorption, if none lies in the way of adsorption", "eV": {"r²SCAN+rVV10": -0.07, "optB88-vdW": -0.09, "rev-vdW-DF2": -0.07, "RPBE": 0.01}, "agreement": "The slab's 3 methods with dispersion agree on the sign, and span 0.02 eV, about a value near zero."}, "held_by": "no bond or hydrogen bond, going by distances", "shortest_distances_Å": {"its H to the face's O": 2.71}, "states": {"the surface alone": {"bonded_neighbours_Å": {"Ru103": "O108 1.92, O116 1.93, O83 1.96, O87 2.00, O102 2.03, O84 2.10", "O116": "Ru100 1.90, Ru103 1.93"}, "bader_charges_e": {"Ru103": 1.72, "O116": -0.82}, "moments_muB": {"cell": -3.66, "Ru103": -0.25, "O116": -0.29}, "work_function_eV": 4.02, "d_band_centres_from_the_fermi_level_eV": {"Ru103": -1.49}, "cell's_moment_by_method_muB": {"r²SCAN+rVV10": 3.7, "rev-vdW-DF2": 0.5, "optB88-vdW": 0.6, "RPBE": 0.8}, "dipole_e_Å": 1.09}, "the free molecule": {"bonded_neighbours_Å": {"H151": "H152 0.74"}, "bader_charges_e": {"H151": 0.0}, "homo_lumo_gap_eV": {"r²SCAN+rVV10": 10.91}}, "the bound molecule": {"bonded_neighbours_Å": {"Ru103": "O108 1.92, O116 1.93, O83 1.96, O87 2.00, O102 2.03, O84 2.10", "O116": "Ru100 1.91, Ru103 1.93", "H151": "H152 0.74"}, "bader_charges_e": {"Ru103": 1.72, "O116": -0.82, "H151": 0.03, "sum over the atoms from the gas": 0.0}, "moments_muB": {"cell": -3.67, "Ru103": -0.25, "O116": -0.29, "H151": 0.0}, "work_function_eV": 4.04, "dipole_e_Å": 1.07}}, "vibrations": {"method": "r²SCAN+rVV10, harmonic, with imaginary wavenumbers written as negative", "moving_atoms": "H2", "zero_point_energy_less_the_reactants_eV": 0.04, "wavenumbers_per_cm": [4383, 251, 177, 128, 85, -16]}, "positions_Å": "O83 9.60 5.13 11.93; O84 8.40 7.64 12.17; O87 6.98 4.85 12.03; Ru100 5.77 5.82 13.27; O102 10.06 6.55 13.84; Ru103 8.28 5.82 13.21; O108 8.41 4.19 14.22; O116 7.03 6.63 14.44; H151 8.59 5.89 16.53; H152 8.80 5.73 17.23"}, "notes_on_the_binding": ["In optB88-vdW the atoms' moments differ much from r²SCAN+rVV10's in the surface alone and the bound molecule.", "In rev-vdW-DF2 the atoms' moments differ much from r²SCAN+rVV10's in the surface alone and the bound molecule.", "In RPBE the atoms' moments differ much from r²SCAN+rVV10's in the surface alone and the bound molecule."], "reactions": [{"sort": "transfer of its hydrogen to the fragment's C₅H₅", "equation": "Co(C₅H₅)(C₅H₄)* + H₂ → CoH(C₅H₄)* + CpH", "reacting_bonds": {"where_the_path's_search_began": "at the grafted Co, with the molecule's hydrogen going straight to the C₅H₅", "bonds_to_form": ["H152–C141", "Co131–H151"], "bonds_to_break": ["H151–H152"], "bonds_free_to_break_or_stay": ["Co131–C141", "Co131–C142", "Co131–C143", "Co131–C144", "Co131–C145"]}, "outcome": "Three saddles were found on the path. The product has a lower form, which a learned potential found and DFT relaxed, and the way to it wasn't calculated.", "doubts": ["Some of these results are doubtful; see the notes after them."], "values": [{"quantity": "barrier, from the bound molecule to the highest saddle", "eV": {"r²SCAN+rVV10": 1.65, "optB88-vdW": 1.68, "rev-vdW-DF2": 1.74, "RPBE": 1.92}, "agreement": "The slab's 3 methods with dispersion span 0.09 eV, or 5% of r²SCAN+rVV10's value."}, {"quantity": "energy of the highest saddle, from the reactants apart", "eV": {"r²SCAN+rVV10": 1.59, "optB88-vdW": 1.6, "rev-vdW-DF2": 1.68, "RPBE": 1.93}, "agreement": "The slab's 3 methods with dispersion agree on the sign, and span 0.09 eV, or 6% of r²SCAN+rVV10's value. RPBE, without dispersion, has the same sign as r²SCAN+rVV10."}, {"quantity": "reaction energy with all the products on the surface, from the reactants apart", "eV": {"r²SCAN+rVV10": 1.42, "optB88-vdW": 1.35, "rev-vdW-DF2": 1.49, "RPBE": 1.73}, "agreement": "The slab's 3 methods with dispersion agree on the sign, and span 0.14 eV, or 10% of r²SCAN+rVV10's value. RPBE, without dispersion, has the same sign as r²SCAN+rVV10."}, {"quantity": "reaction energy with the by-product in the gas, from the reactants apart", "eV": {"r²SCAN+rVV10": 2.23, "optB88-vdW": 2.19, "rev-vdW-DF2": 2.23, "RPBE": 1.44}, "agreement": "The slab's 3 methods with dispersion agree on the sign, and span 0.04 eV, or 2% of r²SCAN+rVV10's value. RPBE, without dispersion, has the same sign as r²SCAN+rVV10."}, {"quantity": "the same, with the product in its settled form", "eV": {"r²SCAN+rVV10": 1.64, "optB88-vdW": 1.69, "rev-vdW-DF2": 1.68, "RPBE": 1.18}, "agreement": "The slab's 3 methods with dispersion agree on the sign, and span 0.05 eV, or 3% of r²SCAN+rVV10's value. RPBE, without dispersion, has the same sign as r²SCAN+rVV10."}, {"quantity": "desorption energy of the by-product, which includes the surface's relaxation afterwards, with no barrier searched for", "eV": {"r²SCAN+rVV10": 0.82, "optB88-vdW": 0.83, "rev-vdW-DF2": 0.74, "RPBE": -0.3}, "agreement": "The slab's 3 methods with dispersion agree on the sign, and span 0.09 eV, or 11% of r²SCAN+rVV10's value. RPBE, without dispersion, has the opposite sign to r²SCAN+rVV10."}], "notes": ["Where two minima follow each other on the path, the saddle between them wasn't located. They can differ in conformation or in bonding.", "In optB88-vdW the atoms' moments differ much from r²SCAN+rVV10's in the surface before the step, the path's start, saddle 1, saddle 2, saddle 3, the path's end, the surface after the step and the settled product.", "In rev-vdW-DF2 the atoms' moments differ much from r²SCAN+rVV10's in the surface before the step, the path's start, saddle 1, saddle 2, saddle 3, the path's end, the surface after the step and the settled product.", "In RPBE the atoms' moments differ much from r²SCAN+rVV10's in the surface before the step, the path's start, saddle 1, saddle 2, saddle 3, the path's end, the surface after the step and the settled product."], "states": [{"state": "the path's start", "is": "a minimum", "energy_eV": -0.07, "lengths_Å": {"H152–C141": 3.78, "Co131–H151": 5.54, "H151–H152": 0.74, "Co131–C141": 2.03, "Co131–C142": 2.05, "Co131–C143": 2.03, "Co131–C144": 2.02, "Co131–C145": 2.02}, "bonded_neighbours_Å": {"Co131": "10 C at 1.98 to 2.12", "C141": "H146 1.08, C142 1.42, C145 1.43, Co131 2.03", "C142": "H147 1.08, C141 1.42, C143 1.42, Co131 2.05", "C143": "H148 1.08, C142 1.42, C144 1.43, Co131 2.03", "C144": "H149 1.08, C143 1.43, C145 1.43, Co131 2.02", "C145": "H150 1.08, C144 1.43, C141 1.43, Co131 2.02", "H151": "H152 0.74", "H152": "H151 0.74"}, "bader_charges_e": {"Co131": 0.82, "C141": -0.1, "C142": -0.1, "C143": -0.11, "C144": -0.11, "C145": -0.1, "H151": 0.03, "H152": -0.03, "sum over the atoms from the gas": 0.0}, "moments_muB": {"cell": -3.67, "Co131": 0.0, "C141": 0.0, "C142": 0.0, "C143": 0.0, "C144": 0.0, "C145": 0.0, "H151": 0.0, "H152": 0.0}, "work_function_eV": 4.04, "dipole_e_Å": 1.07}, {"state": "saddle 1", "is": "a saddle", "energy_eV": 1.08, "lengths_Å": {"H152–C141": 3.9, "Co131–H151": 4.62, "H151–H152": 0.75, "Co131–C141": 2.17, "Co131–C142": 2.69, "Co131–C143": 2.69, "Co131–C144": 2.17, "Co131–C145": 1.98}, "angles_deg": {"H151–H152–C141": 118, "Co131–C141–H152": 89, "H152–H151–Co131": 70, "C141–Co131–H151": 68, "C142–Co131–H151": 80, "C143–Co131–H151": 110, "C144–Co131–H151": 131, "C145–Co131–H151": 101}, "imaginary_wavenumber_per_cm": 72, "bonded_neighbours_Å": {"Co131": "8 C at 1.98 to 2.19", "C141": "H146 1.08, C145 1.42, C142 1.44, Co131 2.17", "C142": "H147 1.08, C143 1.39, C141 1.44", "C143": "H148 1.08, C142 1.39, C144 1.44", "C144": "H149 1.08, C145 1.42, C143 1.44, Co131 2.17", "C145": "H150 1.08, C144 1.42, C141 1.42, Co131 1.98", "H151": "H152 0.75", "H152": "H151 0.75"}, "bader_charges_e": {"Co131": 0.88, "C141": -0.13, "C142": -0.06, "C143": -0.07, "C144": -0.12, "C145": -0.11, "H151": 0.04, "H152": -0.04}, "moments_muB": {"cell": -5.04, "Co131": 0.0, "C141": 0.0, "C142": 0.0, "C143": 0.0, "C144": 0.0, "C145": 0.0, "H151": 0.0, "H152": 0.0}, "work_function_eV": 4.5, "dipole_e_Å": 0.67}, {"state": "intermediate 1", "is": "a minimum", "energy_eV": 1.04, "lengths_Å": {"H152–C141": 3.78, "Co131–H151": 4.55, "H151–H152": 0.74, "Co131–C141": 2.21, "Co131–C142": 2.88, "Co131–C143": 2.96, "Co131–C144": 2.37, "Co131–C145": 2.0}, "other_bonds_since_the_reactants": "O90–Co131 formed"}, {"state": "intermediate 2", "is": "a minimum", "energy_eV": 1.0, "lengths_Å": {"H152–C141": 3.34, "Co131–H151": 4.3, "H151–H152": 0.74, "Co131–C141": 2.1, "Co131–C142": 2.87, "Co131–C143": 3.25, "Co131–C144": 2.84, "Co131–C145": 2.09}, "other_bonds_since_the_reactants": "O90–Co131 formed"}, {"state": "saddle 2", "is": "a saddle", "energy_eV": 1.51, "lengths_Å": {"H152–C141": 2.75, "Co131–H151": 2.25, "H151–H152": 0.76, "Co131–C141": 2.07, "Co131–C142": 2.84, "Co131–C143": 3.53, "Co131–C144": 3.44, "Co131–C145": 2.65}, "angles_deg": {"H151–H152–C141": 119, "Co131–C141–H152": 49, "H152–H151–Co131": 69, "C141–Co131–H151": 95, "C142–Co131–H151": 72, "C143–Co131–H151": 84, "C144–Co131–H151": 108, "C145–Co131–H151": 121}, "imaginary_wavenumber_per_cm": 292, "bonded_neighbours_Å": {"Co131": "O90 1.95, C135 2.03, C134 2.05, C136 2.05, C141 2.07, C132 2.08, C133 2.09", "C141": "H146 1.09, C142 1.45, C145 1.46, Co131 2.07", "C142": "H147 1.08, C143 1.38, C141 1.45", "C143": "H148 1.08, C142 1.38, C144 1.44", "C144": "H149 1.08, C145 1.38, C143 1.44", "C145": "H150 1.08, C144 1.38, C141 1.46", "H151": "H152 0.76", "H152": "H151 0.76"}, "bader_charges_e": {"Co131": 0.98, "C141": -0.2, "C142": -0.07, "C143": -0.09, "C144": -0.04, "C145": -0.07, "H151": 0.07, "H152": -0.05}, "moments_muB": {"cell": -5.02, "Co131": -0.16, "C141": 0.01, "C142": 0.04, "C143": 0.0, "C144": 0.05, "C145": 0.0, "H151": -0.02, "H152": -0.02}, "work_function_eV": 4.82, "dipole_e_Å": 0.39, "other_bonds_since_the_reactants": "O90–Co131 formed"}, {"state": "intermediate 3", "is": "a minimum", "energy_eV": 1.18, "lengths_Å": {"H152–C141": 2.34, "Co131–H151": 1.61, "H151–H152": 0.84, "Co131–C141": 2.1, "Co131–C142": 2.89, "Co131–C143": 3.71, "Co131–C144": 3.72, "Co131–C145": 2.9}, "other_bonds_since_the_reactants": "O90–Co131 and Co131–H152 formed"}, {"state": "saddle 3", "is": "a saddle", "energy_eV": 1.59, "lengths_Å": {"H152–C141": 1.47, "Co131–H151": 1.49, "H151–H152": 1.12, "Co131–C141": 2.28, "Co131–C142": 3.19, "Co131–C143": 3.77, "Co131–C144": 3.54, "Co131–C145": 2.68}, "angles_deg": {"H151–H152–C141": 163, "Co131–C141–H152": 42, "H152–H151–Co131": 70, "C141–Co131–H151": 83, "C142–Co131–H151": 70, "C143–Co131–H151": 86, "C144–Co131–H151": 108, "C145–Co131–H151": 115}, "imaginary_wavenumber_per_cm": 813, "bonded_neighbours_Å": {"Co131": "H151 1.49, H152 1.53, O90 1.95, C132 2.01, C133 2.02, C136 2.03, C134 2.10, C135 2.11, C141 2.28", "C141": "H146 1.09, C142 1.47, C145 1.48, Co131 2.28", "C142": "H147 1.08, C143 1.37, C141 1.47", "C143": "H148 1.08, C142 1.37, C144 1.45", "C144": "H149 1.08, C145 1.36, C143 1.45", "C145": "H150 1.08, C144 1.36, C141 1.48", "H151": "Co131 1.49", "H152": "Co131 1.53"}, "bader_charges_e": {"Co131": 0.87, "C141": -0.18, "C142": -0.07, "C143": -0.06, "C144": -0.03, "C145": -0.06, "H151": -0.09, "H152": 0.09}, "moments_muB": {"cell": -4.99, "Co131": 0.0, "C141": 0.0, "C142": 0.0, "C143": 0.0, "C144": 0.0, "C145": 0.0, "H151": 0.0, "H152": 0.0}, "work_function_eV": 4.63, "dipole_e_Å": 0.56, "other_bonds_since_the_reactants": "O90–Co131 formed"}, {"state": "the path's end", "is": "a minimum", "energy_eV": 1.42, "lengths_Å": {"H152–C141": 1.16, "Co131–H151": 1.46, "H151–H152": 1.79, "Co131–C141": 2.54, "Co131–C142": 3.36, "Co131–C143": 3.94, "Co131–C144": 3.71, "Co131–C145": 2.88}, "bonded_neighbours_Å": {"Co131": "H151 1.46, H152 1.72, O90 1.93, C132 1.98, C133 1.99, C136 2.03, C135 2.13, C134 2.13", "C141": "H146 1.10, H152 1.16, C142 1.49, C145 1.50", "C142": "H147 1.08, C143 1.36, C141 1.49", "C143": "H148 1.08, C142 1.36, C144 1.46", "C144": "H149 1.08, C145 1.35, C143 1.46", "C145": "H150 1.08, C144 1.35, C141 1.50", "H151": "Co131 1.46", "H152": "C141 1.16, Co131 1.72"}, "bader_charges_e": {"Co131": 0.82, "C141": -0.06, "C142": -0.07, "C143": -0.04, "C144": -0.01, "C145": -0.06, "H151": -0.14, "H152": 0.0}, "moments_muB": {"cell": -5.01, "Co131": 0.0, "C141": 0.0, "C142": 0.0, "C143": 0.0, "C144": 0.0, "C145": 0.0, "H151": 0.0, "H152": 0.0}, "work_function_eV": 4.52, "dipole_e_Å": 0.65, "other_bonds_since_the_reactants": "O90–Co131 and Co131–H152 formed"}, {"state": "the surface after the step", "is": "a minimum", "lengths_Å": {"Co131–H151": 1.49}, "bonded_neighbours_Å": {"Co131": "H151 1.49, O90 1.88, C132 1.99, C136 2.02, C133 2.05, C135 2.07, C134 2.11", "H151": "Co131 1.49"}, "bader_charges_e": {"Co131": 0.9, "H151": -0.25}, "moments_muB": {"cell": -5.13, "Co131": -0.02, "H151": -0.02}, "work_function_eV": 5.02, "cell's_moment_by_method_muB": {"r²SCAN+rVV10": 5.1, "rev-vdW-DF2": 1.5, "optB88-vdW": 1.7, "RPBE": 2.2}, "dipole_e_Å": 0.21, "other_bonds_since_the_reactants": "O90–Co131 formed"}, {"state": "the leaving gas", "is": "a molecule of C₅H₆", "lengths_Å": {"H152–C141": 1.1}, "bonded_neighbours_Å": {"C141": "H152 1.10, H146 1.10, C142 1.50, C145 1.50", "C142": "H147 1.08, C143 1.35, C141 1.50", "C143": "H148 1.08, C142 1.35, C144 1.46", "C144": "H149 1.08, C145 1.35, C143 1.46", "C145": "H150 1.08, C144 1.35, C141 1.50", "H152": "C141 1.10"}, "bader_charges_e": {"C141": 0.02, "C142": -0.05, "C143": -0.04, "C144": -0.04, "C145": -0.05, "H152": 0.03}, "homo_lumo_gap_eV": {"r²SCAN+rVV10": 4.15}}, {"state": "the settled product", "bonded_neighbours_Å": {"Co131": "H151 1.48, O110 1.92, O90 1.97, C135 2.00, C134 2.00, C136 2.03, C132 2.05, C133 2.07", "H151": "Co131 1.48"}, "bader_charges_e": {"Co131": 0.96, "H151": -0.19}, "moments_muB": {"cell": -4.14, "Co131": -0.02, "H151": 0.0}, "work_function_eV": 4.95, "dipole_e_Å": 0.28}], "vibrations_at_its_top": {"method": "r²SCAN+rVV10, harmonic, with imaginary wavenumbers written as negative", "moving_atoms": "C5H7", "zero_point_energy_less_the_reactants_eV": 0.06, "wavenumbers_per_cm": [3244, 3217, 3206, 3194, 3103, 2089, 1927, 1559, 1463, 1402, 1306, 1250, 1132, 1110, 1061, 1050, 995, 975, 945, 908, 893, 838, 829, 775, 744, 720, 684, 593, 555, 234, 193, 136, 92, 69, 48, -815]}, "positions_Å": {"saddle 3": "Co131 2.83 3.67 15.96; C141 1.63 4.57 17.67; C142 1.35 6.02 17.54; C143 0.16 6.17 16.90; C144 -0.43 4.87 16.66; C145 0.42 3.91 17.13; H146 2.04 4.20 18.61; H147 2.02 6.80 17.85; H148 -0.29 7.11 16.60; H149 -1.38 4.70 16.18; H150 0.24 2.85 17.15; H151 3.81 4.73 16.34; H152 2.96 4.71 17.07", "the surface after the step": "O90 1.92 5.02 14.84; Co131 2.69 3.66 15.90; C132 4.42 2.69 15.69; C133 3.63 2.53 14.48; C134 2.45 1.85 14.86; C135 2.46 1.64 16.27; C136 3.68 2.15 16.79; H151 2.93 4.56 17.06"}, "notes_on_the_results": {"doubts": ["Its rate has the by-product leave before the product takes its settled form. If the two go together, the reaction may last more readily than its rate says, by up to 1.8 decades in r²SCAN+rVV10 at 250 °C."]}}], "rates": {"about": "Rates are by transition-state theory, from each named method's energies on r²SCAN+rVV10's structures, with a value for each temperature. The spread is the range of the methods' logarithms. rev-vdW-DF2 and optB88-vdW are close kin, so their agreement shows little. Gases are ideal, with their translation, rigid rotation, symmetry number and spin. Calculated vibrations are r²SCAN+rVV10's harmonic ones, of the whole molecule and of the surface's light atoms that it engages. A small imaginary one counts as real, and any under 50 cm⁻¹ is raised to that. Every site is taken to cover 0.2 nm², to match the calculated one, to ignore its neighbours and to trap each molecule that strikes it while it's empty. Desorption follows from that by detailed balance. “At once” marks a constant over kT/h, about 10¹³ s⁻¹, where this theory fails and no spread is given. A reaction's rate is how fast an unreacted site is converted for good, if that were its only reaction. A product can fall back until its by-product leaves, or until a further step uses it up, which is assumed to take a second. Only the time that a site spends unreacted is counted, so a rate can exceed that step's. The rate includes the wait for a molecule, so it can't exceed the collisions, and methods that all reach that limit may still differ on the barrier. Tunnelling, other conformers and a weakly bound molecule's free gliding are left out, so the spread isn't the whole error. These are single steps on an ideal face, and not rates of growth.", "celsius": [150, 250, 350, 450], "gas_pressure_Pa": 10, "log10_collisions_with_a_site_per_second": [5.3, 5.2, 5.2, 5.1], "the_whole_molecule": {"vibrations": "calculated", "entropy_of_adsorption_J_per_mol_K_at_250_C_and_1_bar": -59, "desorption": {"log10_prefactor_per_second_at_250_C": 12.0, "log10_rate_constant_per_second": {"r²SCAN+rVV10": [12.3, 12.3, 12.2, 12.2], "rev-vdW-DF2": [12.3, 12.3, 12.2, 12.2], "optB88-vdW": [12.1, 12.1, 12.1, 12.0], "spread": [0.2, 0.2, 0.1, 0.2]}}, "log10_share_of_sites_taken_if_it_did_not_react": {"r²SCAN+rVV10": [-7.1, -7.1, -7.1, -7.0], "rev-vdW-DF2": [-7.1, -7.1, -7.1, -7.0], "optB88-vdW": [-6.8, -6.9, -6.9, -6.9], "spread": [0.3, 0.2, 0.2, 0.1]}}, "reactions": [{"equation": "Co(C₅H₅)(C₅H₄)* + H₂ → CoH(C₅H₄)* + CpH", "vibrations": "calculated", "over_its_transition_state_from_the_bound_molecule": {"log10_prefactor_per_second_at_250_C": 10.7, "arrhenius_activation_energy_eV_at_250_C": {"r²SCAN+rVV10": 1.61, "rev-vdW-DF2": 1.7, "optB88-vdW": 1.64}, "log10_rate_constant_per_second": {"r²SCAN+rVV10": [-8.4, -4.7, -2.3, -0.5], "rev-vdW-DF2": [-9.5, -5.6, -3.0, -1.1], "optB88-vdW": [-8.8, -5.0, -2.5, -0.7], "spread": [1.1, 0.9, 0.7, 0.6]}}, "log10_reverse_rate_constant_per_second": {"r²SCAN+rVV10": [11.4, 11.7, 11.9, 12.0], "rev-vdW-DF2": [11.3, 11.5, 11.8, 11.9], "optB88-vdW": [10.6, 11.0, 11.3, 11.5], "spread": [0.8, 0.7, 0.6, 0.5]}, "desorption_of_its_by_product": {"log10_prefactor_per_second_at_250_C": 16.9, "arrhenius_activation_energy_eV_at_250_C": {"r²SCAN+rVV10": 0.73, "rev-vdW-DF2": 0.65, "optB88-vdW": 0.74}, "log10_rate_constant_per_second": {"r²SCAN+rVV10": [8.2, 9.9, 11.0, 11.8], "rev-vdW-DF2": [9.1, 10.6, 11.6, 12.3], "optB88-vdW": [8.0, 9.7, 10.8, 11.6], "spread": [1.1, 0.9, 0.8, 0.7]}}, "log10_chance_that_a_colliding_molecule_reacts_before_it_leaves": {"r²SCAN+rVV10": [-23.9, -18.8, -15.4, -13.1], "rev-vdW-DF2": [-24.0, -18.9, -15.6, -13.4], "optB88-vdW": [-23.4, -18.4, -15.1, -13.0], "spread": [0.6, 0.5, 0.5, 0.4]}, "log10_rate_per_site_per_second": {"r²SCAN+rVV10": [-18.7, -13.6, -10.2, -7.9], "rev-vdW-DF2": [-18.7, -13.7, -10.4, -8.3], "optB88-vdW": [-18.2, -13.2, -10.0, -7.8], "spread": [0.5, 0.5, 0.4, 0.5]}}]}, "notes_on_the_results": {"doubts": ["This is one patch of 1.6 nm², whose sites differ from each other and from other patches', and it has many forms of much the same energy. Its thickness and oxygen content were set, and not calculated. In r²SCAN+rVV10 some of its Ru have weak moments, which weren't checked against a measurement."]}, "run_times": ["r²SCAN+rVV10 relaxation in our DFT code, with the learned potential PET-MAD choosing the steps, 3 runs (141 to 150 atoms): 1,720 to 4,998 s each on 16 vCPUs (AMD EPYC, Intel Xeon).", "r²SCAN+rVV10 single point in our DFT code, with a search for lower electronic states, 15 runs (141 to 152 atoms): 984 to 2,610 s each on 16 vCPUs (AMD EPYC, Intel Xeon).", "r²SCAN+rVV10 relaxation of a molecule in our DFT code, with the learned potential PET-MAD choosing the steps, 2 runs (2 to 11 atoms): 13 to 31 s each on 8 vCPUs (AMD EPYC, Intel Xeon).", "r²SCAN+rVV10 single point of a molecule in our DFT code, with a search for lower electronic states, 2 runs (2 to 11 atoms): 18 to 56 s each on 8 vCPUs (AMD EPYC, Intel Xeon).", "search for the step's paths with the learned potential PET-MAD and D3(BJ) (152 atoms): 3,139 s on 16 vCPUs (Intel Xeon).", "a run of our DFT code that needed more memory, 11 runs (150 to 152 atoms): 918 to 4,648 s each on 16 vCPUs (AMD EPYC, Intel Xeon).", "r²SCAN+rVV10 search for saddles and their ends in our DFT code, with the learned potential PET-MAD choosing the steps, 3 runs (152 atoms): 4,263 to 20,614 s each on 32 vCPUs (AMD EPYC, Intel Xeon).", "r²SCAN+rVV10 relaxation in our DFT code, with the learned potential PET-MAD choosing the steps, 4 runs (150 to 152 atoms): 1,259 to 3,128 s each on 32 vCPUs (Intel Xeon).", "anneals by molecular dynamics, and relaxations with a learned potential, and not DFT (141 atoms): 19 s on one shared H100.", "rev-vdW-DF2 single point in our DFT code, with a search for lower electronic states, 2 runs (141 to 150 atoms): 507 to 2,115 s each on 16 vCPUs (AMD EPYC, Intel Xeon).", "optB88-vdW single point in our DFT code, with a search for lower electronic states, 2 runs (141 to 150 atoms): 555 to 877 s each on 16 vCPUs (AMD EPYC).", "RPBE single point in our DFT code, with a search for lower electronic states, 2 runs (141 to 150 atoms): 511 to 651 s each on 16 vCPUs (AMD EPYC).", "rev-vdW-DF2 single point of a molecule in our DFT code, with a search for lower electronic states, 2 runs (2 to 11 atoms): 10 to 30 s each on 8 vCPUs (AMD EPYC, Intel Xeon).", "optB88-vdW single point of a molecule in our DFT code, with a search for lower electronic states, 2 runs (2 to 11 atoms): 10 to 29 s each on 8 vCPUs (AMD EPYC, Intel Xeon).", "RPBE single point of a molecule in our DFT code, with a search for lower electronic states, 2 runs (2 to 11 atoms): 6 to 15 s each on 8 vCPUs (AMD EPYC, Intel Xeon).", "rev-vdW-DF2 single points on 6 structures in our DFT code, with a search for lower electronic states (152 atoms): 3,331 s on 16 vCPUs (AMD EPYC).", "optB88-vdW single points on 6 structures in our DFT code, with a search for lower electronic states (152 atoms): 3,958 s on 16 vCPUs (AMD EPYC).", "RPBE single points on 6 structures in our DFT code, with a search for lower electronic states (152 atoms): 3,799 s on 16 vCPUs (AMD EPYC).", "r²SCAN+rVV10 force constants by finite differences in our DFT code, 4 runs (150 to 152 atoms): 2,587 to 4,546 s each on 32 vCPUs (AMD EPYC, Intel Xeon).", "r²SCAN+rVV10 force constants by finite differences in our DFT code, 2 runs (2 to 11 atoms): 25 to 243 s each on 8 vCPUs (AMD EPYC).", "r²SCAN+rVV10 force constants by finite differences in our DFT code (141 atoms): 2,171 s on 16 vCPUs (AMD EPYC)."]}